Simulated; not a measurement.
{"formula": "Y2ScRhPd2Sn3", "space_group": "Amm2", "property": "band gap", "method": {"name": "HSE06, without phonons or spin–orbit coupling", "program": "dft", "known_error": "In our tests HSE06 closed several narrow gaps, of up to 0.3 eV, and an optical one of 0.75 eV. A zero can also be false where the real crystal has a lower symmetry."}, "structure": {"cell": {"a": 3.727, "b": 13.151, "c": 7.597}, "sites": [["Y", "4d", 0, 0.1996, 0], ["Sc", "2a", 0, 0, 0.4054], ["Rh", "2a", 0, 0, 0.7955], ["Pd", "4e", 0.5, 0.1623, 0.3027], ["Sn", "2b", 0.5, 0, 0.0671], ["Sn", "4e", 0.5, 0.1294, 0.6653]], "relaxed_in": "r²SCAN", "starting_structure": "a calculated one from the Open Quantum Materials Database"}, "values": {"band_gap_eV": 0.0, "band_gap_with_spin_orbit_eV": null}, "ground_state": {"method": "r²SCAN", "program": "dft", "energy_above_hull_meV_per_atom": 12, "band_gap_eV": 0.0, "band_gap_with_spin_orbit_eV": 0.0, "magnetic_order": "none"}, "notes_on_the_results": {"notes": ["HSE06 with spin–orbit coupling wasn't run, since so plain a metal would have no gap with it either."]}, "run_times": {"this_property": ["HSE06 single point with band energies (9 atoms, 84 k-points, bands at 7 k-points): 37 s on 16 vCPUs (AMD EPYC)."]}}